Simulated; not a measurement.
{"fragment": "PH", "formula": "PH", "face": "IrSi(011)", "about": "Part of a network of reactions for the thermal atomic layer deposition of IrSi on itself. The slab was cut from the crystal at rev-vdW-DF2's lattice (a = 5.556, b = 3.295, c = 6.265 Å), and is 7.4 Å thick, with its lowest 50% of atoms held and Si outermost. In rev-vdW-DF2 it had the lowest surface energy, by only 1 to 3%, of 38 endings of 9 low-index faces that aren't polar, each in its smallest cell, at chemical potentials midway between those of the film's equilibria with its two neighbouring solids. In rev-vdW-DF2's tests of this slab with Cl, CO and an adatom, a finer k-mesh than the energies' moved an energy of adsorption by up to 0.03 eV (1.6%), and more held layers by 0.07 eV (4.1%), where the percentages are of those energies' mean size.", "method": "Plane-wave PAW DFT. rev-vdW-DF2 made the structures and vibrations, from starts that learned potentials proposed, and r²SCAN+rVV10, optB88-vdW and RPBE are single points on those structures. optB88-vdW is close kin to rev-vdW-DF2, so their agreement shows little, and RPBE has no dispersion, so it binds large fragments too weakly. A star marks what is adsorbed. Each fragment is alone in its cell on a clean face, where a film that grows is crowded and rough. Energies are electronic, with no zero-point energy unless they say so. The slab is Ir48Si48, with its lowest 48 atoms held, in a cell of 1.57 nm² by 22.5 Å, with a dipole correction. Its k-mesh is 2×2 shifted for structures and 2×2 shifted for energies, which are extrapolated from a Gaussian smearing of 0.2 eV. Each energy had a search for lower electronic states. rev-vdW-DF2's also tested for a magnet, and the other methods have spin only where it found one. Free molecules and solids were relaxed in rev-vdW-DF2 too, in cells and meshes of their own, and each method has one cutoff for them and the slab. Atoms count as bonded within 1.22 times the sum of their covalent radii plus 0.1 Å, and hollows of different stacking aren't told apart. Wavenumbers are with the slab held still, so by the reduced mass the stretch of a bond to one of its atoms is too low, by up to about half where that atom is much the lighter.", "search": "The learned potential PET-MAD relaxed 32 starts, which were made by docking it at random sites. It then tried 16 changes to the lowest. Another learned potential relaxed 48 more starts. DFT relaxed 5 of the proposed structures.", "known_errors": ["Against 9 binding energies of H, O and small molecules on Ru, Rh and Ir, derived from measurements, the mean absolute error was 0.33 eV (29% of the mean size) in rev-vdW-DF2, 0.49 (43%) in r²SCAN+rVV10, 0.33 (29%) in optB88-vdW and 0.29 (25%) in RPBE. In rev-vdW-DF2, all of them were too strong. RPBE's error is mostly that of NH₃ and two alkanes, which it binds too weakly or not at all. In rev-vdW-DF2, 7 differences between them of over 0.2 eV (0.61 on average) were 25% off, and 100% had the right sign. So rev-vdW-DF2 missed our pass mark (0.2 eV and 25%, with differences under 50% off and 85% right in sign). Trends between faces are barely tested. No measured case had a halogen, a precursor or a large ligand, or was on Mo or a compound.", "A random 75 early fragments were searched again, about three times as hard and from another seed. In rev-vdW-DF2 that found a state over 0.1 eV lower (3% of a mean formation energy) in 6 of them, by at most 0.8 eV. The larger ones among them had had about 50 to 65 starts on PET-MAD, where later ones have 112."], "formation_energy_eV": {"reaction": "PH3(g) → PH* + H2(g)", "rev-vdW-DF2": -1.25, "r²SCAN+rVV10": -1.37, "optB88-vdW": -1.15, "RPBE": -0.81, "range": "0.56 eV, 49% of their mean size (0.22 eV without RPBE)", "signs": "agree"}, "in_rev-vdW-DF2": {"bonded": "P to 2 Ir and 1 Si", "bonds_to_the_slab_Å": {"P1–Si(s)": [2.38], "P1–Ir(s)": [2.39, 2.42]}, "own_bonds_Å": {"P1–H2": 1.44}, "bader_charge_e": -0.21, "bader_charges_e": {"P1": 0.22, "H2": -0.43}, "work_function_eV": {"clean": 4.95, "with_it": 4.87}, "d_band_centre_of_the_bonded_atoms_when_clean_eV": -2.11, "largest_move_of_a_slab_atom_Å": 0.28, "wavenumbers_cm-1": "177 244 284 575 652 2236", "poses_and_their_eV_above_it_on_the_structures_mesh": [["P to 2 Ir and 1 Si", 0.0], ["P to 2 Ir", 0.17], ["P to 2 Ir", 0.23], ["P to 2 Ir and 1 Si; H to 1 Ir", 0.44], ["P to 1 Ir and 1 Si", 0.49]], "structure_Å": "P1 0.00 0.00 1.16; H2 0.85 0.72 2.06; Ir(s) 1.16 0.25 -0.96; Ir(s) -1.39 1.25 -0.33; Si(s) 0.87 -1.97 0.15"}, "run_times": ["a search for a fragment's poses with the learned potential PET-MAD (98 atoms): 101 s on 16 vCPUs (AMD EPYC).", "relaxations with a learned potential, and not DFT (98 atoms): 5 s on one shared H100.", "rev-vdW-DF2 relaxation of a slab, 6 runs (96 to 98 atoms): 55 to 153 s each on 16 vCPUs (AMD EPYC, Intel Xeon).", "rev-vdW-DF2 single point on a slab, with a search for lower electronic states, 3 runs (96 to 98 atoms): 24 to 241 s each on 16 vCPUs (AMD EPYC).", "r²SCAN+rVV10 single point on a slab, with a search for lower electronic states, 2 runs (96 to 98 atoms): 126 to 138 s each on 16 vCPUs (AMD EPYC).", "optB88-vdW single point on a slab, with a search for lower electronic states, 2 runs (96 to 98 atoms): 24 to 87 s each on 16 vCPUs (AMD EPYC, Intel Xeon).", "RPBE single point on a slab, with a search for lower electronic states, 2 runs (96 to 98 atoms): 22 to 39 s each on 16 vCPUs (AMD EPYC, Intel Xeon).", "rev-vdW-DF2 force constants of an adsorbate by finite differences in the DFT code (98 atoms): 860 s on 16 vCPUs (Intel Xeon)."]}